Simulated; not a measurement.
{"formula": "LiSr2ReO6", "space_group": "I4/m", "property": "Seebeck coefficient against doping and temperature", "of": {"carriers": "holes"}, "method": {"name": "Boltzmann equation at a constant relaxation time, on HSE06's bands with spin–orbit coupling, as our own script fitted them to its levels and r²SCAN's", "program": "The DFT code and BoltzTraP2 26.3.1", "known_error": "In our only tests with gaps over 1 eV in r²SCAN, on three oxides and TiCoSb, whose gaps reach 2.2 eV, it fell short of all 14 measured coefficients, typically by a third."}, "notes": ["BoltzTraP2 interpolated the bands from 211 k-points that symmetry leaves distinct, and misses further points near the edges by about 1 meV.", "Each mass is that of one parabolic band with as many holes and the same conductivity or Seebeck coefficient.", "The values without an axis are for grains of all orientations side by side.", "While one sign of carrier conducts, the coefficient depends on how the relaxation time changes with energy, and not on its length. The second set of values has scattering in proportion to the density of states, which in doped crystals missed measurements by more, nearly always falling short, and sometimes had the wrong sign.", "Doping only moves the Fermi level in the static crystal's bands, which is crude at 10²¹ per cm³. Phonon drag and polarons are left out, and whether the crystal can be so doped or so heated isn't calculated.", "The remaining notes are on the crystal's structure and ground state.", "The gap in r²SCAN is typically 20 to 30% too narrow, by our tests."], "caution": "Some of these results are doubtful; see the notes after them.", "values": {"net_doping_per_cm3": [1e+18, 1e+19, 1e+20, 1e+21], "seebeck_coefficient_microvolt_per_K": {"300 K": [770, 571, 373, 179], "600 K": [834, 636, 438, 240], "900 K": [871, 672, 474, 276]}, "seebeck_coefficient_with_scattering_by_density_of_states_microvolt_per_K": {"300 K": [739, 540, 343, 152], "600 K": [804, 606, 408, 211], "900 K": [844, 645, 447, 250]}, "seebeck_coefficient_by_axis_microvolt_per_K": {"a": {"300 K": [777, 579, 381, 189], "600 K": [844, 646, 447, 250], "900 K": [879, 681, 483, 285]}, "c": {"300 K": [762, 564, 366, 170], "600 K": [824, 625, 427, 230], "900 K": [861, 662, 464, 266]}}, "conductivity_over_relaxation_time_1e18_per_ohm_m_s": {"300 K": [0.01, 0.1, 1.0, 10], "600 K": [0.0087, 0.087, 0.87, 8.4], "900 K": [0.0072, 0.072, 0.72, 7.0]}, "conductivity_over_relaxation_time_by_axis_1e18_per_ohm_m_s": {"a": {"300 K": [0.0074, 0.074, 0.74, 7.4], "600 K": [0.0068, 0.068, 0.68, 6.7], "900 K": [0.0059, 0.059, 0.59, 5.8]}, "c": {"300 K": [0.016, 0.16, 1.6, 15], "600 K": [0.013, 0.13, 1.2, 12], "900 K": [0.0099, 0.099, 0.99, 9.5]}}, "fermi_level_below_the_valence_band_top_eV": {"300 K": [-0.17, -0.11, -0.05, 0.02], "600 K": [-0.4, -0.28, -0.16, -0.03], "900 K": [-0.64, -0.46, -0.28, -0.09]}, "conductivity_mass_in_electron_masses": {"300 K": [2.7, 2.7, 2.8, 2.8], "600 K": [3.2, 3.2, 3.3, 3.4], "900 K": [3.9, 3.9, 3.9, 4.0]}, "seebeck_mass_in_electron_masses": {"300 K": [8.5, 8.5, 8.4, 8.0], "600 K": [7.0, 7.0, 7.0, 6.7], "900 K": [6.2, 6.2, 6.2, 6.0]}, "highest_power_factor_over_relaxation_time_1e10_W_per_m_K2_s": {"300 K": 32, "600 K": 48, "900 K": 54}, "doping_at_that_power_factor_per_cm3": {"300 K": 1e+21, "600 K": 1e+21, "900 K": 1e+21}, "seebeck_coefficient_at_that_power_factor_microvolt_per_K": {"300 K": 179, "600 K": 240, "900 K": 276}, "gap_of_these_bands_eV": 3.27}, "structure": {"cell": {"a": 5.527, "c": 7.969}, "sites": [["Li", "2a", 0, 0, 0], ["Sr", "4d", 0, 0.5, 0.25], ["Re", "2b", 0, 0, 0.5], ["O", "4e", 0, 0, 0.2643], ["O", "8h", 0.2245, 0.3033, 0]], "relaxed_in": "r²SCAN", "starting_structure": "a calculated one from the Materials Project"}, "ground_state": {"method": "r²SCAN", "program": "dft", "energy_above_hull_meV_per_atom": 0, "magnetic_order": "none"}, "notes_on_the_results": {"notes": ["The bands are r²SCAN's, corrected by a fit to HSE06's own levels at 45 k-points. Near the edges the fit misses a point that is left out of it by about 3 meV, on average.", "The bands have a gap of 3.27 eV, against a gap of 2.31 eV in r²SCAN with spin–orbit coupling.", "Within 0.3 eV of their top, the valence bands have maxima at Γ (one valley, shared by 2 bands), at the zone-boundary point k = (0, 0, 1) (one valley, 0.03 eV lower) and at a point near k = (0.01, 0, 0.3) (2 valleys, 0.16 eV lower). Here k is in the reciprocal axes of the conventional cell. Valleys with a barrier of under 15 meV between them count as one.", "The highest power factor is sought among the dopings of 10¹⁷ to 10²¹ per cm³ that give the coefficient the carriers' own sign, and leave the Fermi level within 0.5 eV of the gap. At 300, 600 and 900 K it is still rising at one of those limits."]}, "run_times": {"this_property": ["r²SCAN+SOC single point with band energies, 3 runs (10 atoms, 4×4×4 k-mesh): from 7 s (bands at 21 k-points) to 19 s (bands at 177 k-points) on 16 vCPUs (AMD EPYC), summing to 36 s.", "r²SCAN+SOC single point with band energies, 2 runs (10 atoms, 4×4×4 k-mesh): 13 s (bands at 5 k-points) and 14 s (bands at 14 k-points) on 4 vCPUs (AMD EPYC).", "Gaussian-process model of a hybrid's correction to the bands, 3 runs: 1 to 2 s each on 4 vCPUs (AMD EPYC), summing to 5 s.", "HSE06+SOC single point with band energies, 2 runs (10 atoms, 4×4×4 k-mesh, light settings): 60 s (bands at 18 k-points) and 66 s (bands at 13 k-points) on 16 vCPUs (AMD EPYC).", "BoltzTraP2, band interpolation and Boltzmann transport (10 atoms, 11 bands, 211 irreducible k-points): 10 s on 4 vCPUs (AMD EPYC).", "BoltzTraP2, band interpolation and search for valleys (10 atoms, 11 bands, 211 irreducible k-points): 4 s on 4 vCPUs (AMD EPYC).", "Together these used 46 vCPU-minutes."]}}